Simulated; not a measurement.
{"formula": "Mg4In5", "space_group": "I4/mmm", "property": "relaxed structure and formation energy", "method": {"name": "r²SCAN", "program": "dft", "known_error": "On alloys and other crystals with few anions or none in our tests, it missed measured formation enthalpies by 0.05 eV per atom and volumes by 1.5% on average. Its competing phases and elements may have used any of our builds. Put on one zero, their energies agreed within 0.13 meV per atom in nine of ten, but about one magnetic run in fifty ended in another state."}, "notes": ["A learned potential took the relaxation's first steps, and DFT finished it. No distortion of lower symmetry was looked for, except any that an order of spins or orbitals brings, so the crystal may be unstable against one.", "The hull is built from a list of measured and predicted phases of these elements, in the same method. Most of those were relaxed by a learned potential and then loosely by DFT, which in a few left the potential's cell as it was.", "The states at the Fermi level are averaged over about 0.1 eV.", "A label such as In1 counts that element's sites, in the structure's order.", "The formation energy is relative to hcp Mg and tetragonal In.", "Our list of phases has no other structure of this formula, so none was compared."], "values": {"formation_energy_eV_per_atom": -0.082, "energy_above_hull_meV_per_atom": 44, "cohesive_energy_eV_per_atom": 2.18, "band_gap_eV": 0.0, "states_at_fermi_level_per_eV_per_atom": 0.33, "unenhanced_sommerfeld_coefficient_mJ_per_K2_per_mol_of_atoms": 0.77, "density_g_per_cm3": 5.27, "volume_Å3_per_atom": 23.48, "magnetic_order": "none", "dimensions_of_bonding": 3, "is_polar": false, "nearest_neighbours_Å": {"Mg–In": 3.16}, "neighbours": {"Mg": "7 In (2 at 3.16, 1 at 3.18 and 4 at 3.22 Å) and 5 Mg (1 at 3.22 and 4 at 3.24 Å) [cuboctahedron]", "In1": "4 Mg at 3.18 Å and 8 In at 3.25 Å [cuboctahedron]", "In2": "6 Mg (2 at 3.16 and 4 at 3.22 Å) and 6 In (2 at 3.17 and 4 at 3.25 Å) [cuboctahedron]"}, "lowest_mixture_of_other_formulas": [{"formula": "Mg3In4", "space_group": "Cmmm", "share_of_atoms": 0.778, "formation_energy_eV_per_atom": -0.123, "structure_is_by_analogy": true}, {"formula": "MgIn", "space_group": "P4/mmm", "share_of_atoms": 0.222, "formation_energy_eV_per_atom": -0.136, "structure_is_from": "the Materials Project"}], "energy_above_that_mixture_meV_per_atom": 44}, "structure": {"cell": {"a": 9.578, "c": 4.608}, "sites": [["Mg", "8i", 0.3319, 0, 0], ["In", "2a", 0, 0, 0], ["In", "8h", 0.3304, 0.3304, 0]], "relaxed_in": "r²SCAN", "before_relaxation": {"source": "a calculated one from the Alexandria database", "space_group": "I4/mmm", "cell": {"a": 9.508, "c": 4.848}, "sites": [["Mg", "8i", 0.3335, 0, 0], ["In", "2a", 0, 0, 0], ["In", "8h", 0.3306, 0.3306, 0]]}}, "notes_on_the_results": {"notes": ["The relaxed crystal is itself among the listed phases, one from Alexandria.", "No moments survive from a start with parallel spins."]}, "run_times": {"relaxation_and_ground_state": ["The learned potential PET-MAD, first guess at the structure, which DFT may not use (9 atoms): 10 s on 4 vCPUs (AMD EPYC).", "r²SCAN single point, 4 runs (9 atoms): from 7 s (160 k-points, light settings) to 14 s (648 k-points) on 4 vCPUs (AMD EPYC), summing to 40 s.", "r²SCAN relaxation (9 atoms, 180 k-points, 5 steps): 25 s on 4 vCPUs (Intel Xeon).", "r²SCAN relaxation (9 atoms, 648 k-points, 4 steps): 10 s on 16 vCPUs (AMD EPYC).", "r²SCAN single point with band energies (9 atoms, 192 k-points, bands at 129 k-points): 9 s on 16 vCPUs (AMD EPYC).", "Together these used 10 vCPU-minutes."]}}